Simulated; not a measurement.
{"formula": "MnCr3(PO4)6", "space_group": "P1", "property": "orbital make-up of the electronic states", "method": {"name": "r²SCAN+U (U = 1.7 eV on Mn and 1 eV on Cr), with Löwdin's projections of the states", "program": "our DFT code", "known_error": "In our tests on eleven compounds of Cr to Ni, VASP's U, which acts on other orbitals than our DFT code's, gave the d states 1 to 9 points more of the valence edge, in one made the lowest empty state another band's, and moved the d states' centre up by up to 0.4 eV and the anion's p down by up to 0.6 in the five where those were compared, while another choice of orbitals often changes a share by 10 to 60% of itself."}, "notes": ["Our DFT code projects the states on free atoms' orbitals, made orthogonal by Löwdin's method, and our own script averages over energy, so counts and shares are approximate.", "A shell's centre is the mean energy of the middle 80% of its filled states, over all its element's atoms, and its marks are the means around their 10% and 90% points. Its count includes its share of the bonds, so a formally empty shell has one too.", "What a shell has below the lowest energy that is counted, as in the 2s bands of N, O and F, is left out, so its count can be short.", "Energies are from the valence-band top, and states are counted down to −12 eV. A shell may have gaps between its marks, so its centre is a mean and needn't be a level. Weight in a distant band can pull a mark far out, and the centre too.", "The U lowers the filled states of the shell that it acts on and raises the empty ones, so these figures depend on its size.", "The shares of the highest filled and the lowest empty state are means over any states that are degenerate with them. Those within 0.3 eV can differ, since a flatter band nearby can outweigh that state.", "The rest of the states lies in shells that aren't named, such as most elements' outer s, or in no orbital, as between the atoms. Most metals' empty p shells aren't projected on, so their neighbours' counts and shares take in part of that weight.", "The remaining notes are on the crystal's structure and ground state.", "In our tests on oxides, the gap in r²SCAN with a U missed measured ones by 0.5 eV on average, and was about as often too wide as too narrow.", "r²SCAN+U can choose the wrong magnetic order, or give one to a crystal that really has none.", "With a U, an order of the d orbitals can distort a crystal far more than it really does."], "caution": "The crystal's structure or ground state is in some doubt; see the notes after the results.", "values": {"filled_shells": {"Mn 3d": {"electrons_per_atom": 4.7, "centre_eV": -4.46, "lower_mark_eV": -6.8, "upper_mark_eV": -1.5}, "Cr 3d": {"electrons_per_atom": 3.9, "centre_eV": -3.73, "lower_mark_eV": -7.2, "upper_mark_eV": -0.5}, "P 3p": {"electrons_per_atom": 1.0, "centre_eV": -5.44, "lower_mark_eV": -6.9, "upper_mark_eV": -2.3}, "O 2p": {"electrons_per_atom": 4.9, "centre_eV": -3.26, "lower_mark_eV": -7.1, "upper_mark_eV": -0.7}}, "shares_within_0.3_eV_of_the_valence_band_top_percent": {"O 2p": 68, "Cr 3d": 27, "Mn 3d": 1, "P 3p": 1, "the rest": 3}, "shares_within_0.3_eV_of_the_conduction_band_bottom_percent": {"O 2p": 53, "Cr 3d": 42, "P 3p": 1, "Mn 3d": 1, "the rest": 4}, "shares_of_the_highest_filled_state_percent": {"O 2p": 64, "Cr 3d": 30, "Mn 3d": 1, "P 3p": 1, "the rest": 3}, "shares_of_the_lowest_empty_state_percent": {"O 2p": 47, "Cr 3d": 46, "Mn 3d": 2, "P 3p": 1, "the rest": 4}, "other_spins_edge_below_the_valence_band_top_eV": 0.37, "other_spins_edge_above_the_conduction_band_bottom_eV": 1.85, "top_and_bottom_have_opposite_spins": false}, "structure": {"cell": {"a": 8.146, "b": 8.161, "c": 8.529, "alpha": 118.24, "beta": 90.29, "gamma": 119.82}, "sites": [["Mn", "1a", 0, 0, 0], ["Cr", "1a", 0.2133, 0.4328, 0.6466], ["Cr", "1a", 0.4924, 0.9855, 0.4815], ["Cr", "1a", 0.7077, 0.4198, 0.1285], ["P", "1a", 0.105, 0.4874, 0.306], ["P", "1a", 0.3211, 0.2076, 0.8128], ["P", "1a", 0.3801, 0.2056, 0.3112], ["P", "1a", 0.6044, 0.9268, 0.8165], ["P", "1a", 0.82, 0.9284, 0.3096], ["P", "1a", 0.8859, 0.4938, 0.8172], ["O", "1a", 0.0919, 0.5456, 0.7903], ["O", "1a", 0.1298, 0.3134, 0.1479], ["O", "1a", 0.1634, 0.5175, 0.4926], ["O", "1a", 0.1742, 0.0368, 0.8545], ["O", "1a", 0.1802, 0.0166, 0.1541], ["O", "1a", 0.245, 0.3375, 0.7961], ["O", "1a", 0.2507, 0.7111, 0.3258], ["O", "1a", 0.3452, 0.076, 0.625], ["O", "1a", 0.3487, 0.3335, 0.4964], ["O", "1a", 0.4584, 0.7028, 0.7982], ["O", "1a", 0.4613, 0.0825, 0.3359], ["O", "1a", 0.5283, 0.3888, 0.9639], ["O", "1a", 0.5308, 0.3776, 0.2732], ["O", "1a", 0.5421, 0.8995, 0.6291], ["O", "1a", 0.5789, 0.1007, 0.9711], ["O", "1a", 0.6123, 0.8701, 0.3248], ["O", "1a", 0.7291, 0.2756, 0.6353], ["O", "1a", 0.8147, 0.9829, 0.8449], ["O", "1a", 0.8318, 0.9621, 0.1467], ["O", "1a", 0.8346, 0.7364, 0.2773], ["O", "1a", 0.8682, 0.6812, 0.8431], ["O", "1a", 0.8827, 0.4647, 0.9804], ["O", "1a", 0.8918, 0.4261, 0.2678], ["O", "1a", 0.9768, 0.1424, 0.4951]], "relaxed_in": "r²SCAN+U (U = 1.7 eV on Mn and 1 eV on Cr)", "starting_structure": "a calculated one from the Alexandria database"}, "ground_state": {"method": "r²SCAN+U", "program": "our DFT code", "energy_above_hull_meV_per_atom": 73, "magnetic_order": "ferromagnetic"}, "notes_on_the_results": {"notes": ["The remaining notes are on the crystal's structure and ground state.", "The crystal's relaxation began in space group R3 with 34 atoms in the primitive cell, and didn't keep that symmetry.", "The electrons with a U may settle in several states, and this is the lowest that a search found in this cell."]}, "run_times": {"this_property": ["Our DFT code, r²SCAN+U single point with density of states (34 atoms, 100 k-points, 720-point k-mesh for the density of states, spin-polarised): 13 min on 16 vCPUs (AMD EPYC)."]}}